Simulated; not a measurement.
{"formula": "FeCl2·2H2O", "space_group": "C2/m", "property": "altermagnetism and spin splitting", "method": {"name": "r²SCAN+U+rVV10 (U = 2.5 eV on Fe)", "program": "dft", "known_error": "Its classing of a given order agreed with a second analysis for all 137 antiferromagnets in our tests, so it is as sure as the calculated order and structure."}, "notes": ["The remaining notes are on the crystal's structure and ground state.", "In our tests on oxides, the gap in r²SCAN with a U missed measured ones by 0.5 eV on average, and was about as often too wide as too narrow.", "r²SCAN+U+rVV10 can choose the wrong magnetic order, or give one to a crystal that really has none."], "values": {"is_altermagnet": false, "largest_spin_moment_within_a_sphere_μB": 3.44}, "structure": {"cell": {"a": 7.184, "b": 8.418, "c": 3.634, "beta": 97.61}, "sites": [["Fe", "2a", 0, 0, 0], ["O", "4g", 0, 0.2437, 0], ["H", "8j", 0.0841, 0.3121, 0.1629], ["Cl", "4i", 0.2442, 0, 0.5521]], "relaxed_in": "r²SCAN+U+rVV10 (U = 2.5 eV on Fe)", "starting_structure": "a measured one from the Crystallography Open Database"}, "ground_state": {"method": "r²SCAN+U+rVV10", "program": "dft", "energy_above_hull_meV_per_atom": 0, "magnetic_order": "antiferromagnetic"}, "notes_on_the_results": {"notes": ["In the calculated order, spins are parallel out to 3.63 Å, and opposed in all of the Fe–Fe pairs at 5.53 Å and in all at 6.35 Å. The real crystal's pattern can be another.", "It isn't an altermagnet, since a translation takes one spin's atoms to the other's, which makes the two spins' bands the same at every k-point. None of the orders that were searched is one."]}}